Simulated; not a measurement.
{"formula": "SrUCl6", "space_group": "R-3", "property": "Bader charges", "method": {"name": "r²SCAN+U (U = 1 eV on uranium), with Bader's analysis of the density", "program": "our DFT code", "known_error": "In our tests on over 100 crystals, our DFT code's and VASP's mean charges of an element differed by 0.01 e in the median, and by about 0.3 e at most, in perchlorates, where our DFT code's match a calculation with all the electrons."}, "notes": ["A Bader charge is not an oxidation state: in a salt it's usually smaller, and in an alloy it also counts how the atoms share the space.", "Our own script averages the atoms' charges, and gives any maximum of the density on a bond between two like atoms of a non-metal or metalloid to those atoms.", "The values leave out spin–orbit coupling.", "The remaining notes are on the crystal's structure and ground state.", "The ground state's moments on uranium are the spins alone, without the orbital moments that spin–orbit coupling brings. The real moments on uranium, and their order, may be quite different, or they may vanish.", "In our tests on UO₂, CeO₂ and CeF₃, the gap in r²SCAN+U was about 1 to 3 eV too narrow (against the measured gaps in Chen and Kaltsoyannis, J. Phys. Chem. C 126, 11426, 2022; Lukens et al., Chemical Science, 2023; and Itoh et al., Journal of Luminescence, 2009).", "With spin–orbit coupling a gap in r²SCAN+U is usually too narrow, so it needn't be nearer the real one than the gap without.", "r²SCAN+U can choose the wrong magnetic order, or give one to a crystal that really has none."], "caution": "The crystal's structure or ground state is in some doubt; see the notes after the results.", "structure": {"cell": {"a": 6.745, "c": 19.366}, "sites": [["Sr", "3a", 0, 0, 0], ["U", "3b", 0, 0, 0.5], ["Cl", "18f", -0.0143, 0.3097, 0.5799]], "relaxed_in": "r²SCAN+U (U = 1 eV on uranium)", "starting_structure": "a calculated one from the Alexandria database"}, "values": {"mean_charges_e": {"Sr": 1.66, "U": 2.46, "Cl": -0.69}, "mean_basin_volumes_Å3": {"Sr": 19.4, "U": 19.1, "Cl": 35.3}}, "ground_state": {"method": "r²SCAN+U", "program": "our DFT code", "energy_above_hull_meV_per_atom": 23, "magnetic_order": "ferromagnetic", "kind_of_order_is_decided_in_this_method": false}, "notes_on_the_results": {"notes": ["The remaining notes are on the crystal's structure and ground state.", "The magnetic order is undecided, since the lowest states are too close to rank with confidence."]}, "run_times": {"this_property": ["Our DFT code, r²SCAN+U single point with Bader charges (8 atoms, 200 k-points, spin-polarised): 9 s on 16 vCPUs (AMD EPYC)."]}}